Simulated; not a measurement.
{"formula": "Rb2MnNp3S8", "space_group": "R3m", "property": "effective masses", "method": {"name": "r²SCAN+rVV10 without spin–orbit coupling or phonons, as the bare bands' conductivity masses, averaged over each edge's carriers at 300 K", "program": "The DFT code and BoltzTraP2 26.3.1"}, "notes": ["A carrier's mass is the harmonic mean over directions.", "The distance to the next band is the least at one k-point, among the states within 0.1 eV of the edge.", "The masses are averaged over magnetic domains.", "The moments are held in their order, which a real crystal may have lost at 300 K. Another order, even of nearly the same energy, can halve or double a heavy mass.", "Values are capped at 50 mₑ. A heavier mass is only rough, and the interpolation's noise can make it far too light.", "In reality an actinide's 5f bands are much changed by spin–orbit coupling and by correlation, which are left out, so the figures for any edge that is made of them are only a rough guide.", "The remaining notes are on the crystal's structure and ground state.", "A partly filled 5f shell has several states in r²SCAN, and a calculation can end in one that is up to 0.1 eV per atom above the lowest, with another gap and another ranking of the magnetic orders.", "The ground state's moments on neptunium are the spins alone, without the orbital moments that spin–orbit coupling brings. The real moments on neptunium, and their order, may be quite different, or they may vanish.", "r²SCAN puts the filled 5f levels of neptunium too high and the empty ones too low, so the real gap may be much wider than r²SCAN's.", "r²SCAN+rVV10 can choose the wrong magnetic order, or give one to a crystal that really has none."], "caution": "Some of these results are doubtful; see the notes after them.", "structure": {"cell": {"a": 7.903, "c": 24.299}, "sites": [["Rb", "3a", 0, 0, 0], ["Rb", "3a", 0, 0, 0.3498], ["Mn", "3a", 0, 0, 0.5084], ["Np", "9b", 0.165, 0.835, 0.8323], ["S", "3a", 0, 0, 0.2231], ["S", "3a", 0, 0, 0.771], ["S", "9b", 0.1671, 0.8329, 0.5593], ["S", "9b", 0.1676, 0.8324, 0.1087]], "relaxed_in": "r²SCAN+rVV10", "starting_structure": "a calculated one from the Alexandria database"}, "values": {"electron_mass_mₑ": 44, "electron_masses_by_direction_mₑ": {"in the ab plane": 30, "along c": "over 50"}, "electron_density_of_states_mass_mₑ": 13, "effective_density_of_conduction_states_at_300_K_per_cm3": 1.2e+21, "distance_to_the_next_conduction_band_of_its_spin_eV": 0.02, "hole_mass_mₑ": 3.4, "hole_masses_by_direction_mₑ": {"in the ab plane": 2.4, "along c": 14}, "hole_density_of_states_mass_mₑ": 4.1, "effective_density_of_valence_states_at_300_K_per_cm3": 2.1e+20, "distance_to_the_next_valence_band_of_its_spin_eV": 0.06}, "ground_state": {"method": "r²SCAN+rVV10", "program": "dft", "energy_above_hull_meV_per_atom": 78, "magnetic_order": "antiferromagnetic"}, "notes_on_the_results": {"notes": ["Electrons: 29.5 mₑ in the ab plane and 5300 along c, with a harmonic mean of 44.1. Their density-of-states mass, with all bands and valleys, is 13.4 mₑ. At the edge's own wavevector, the next band of its spin lies 0.13 eV higher. Among the states within 0.1 eV of the edge, that vertical distance falls to about 0.02 eV.", "The gap of these bands, 0.91 eV, is well under HSE06's, 2.12, so their edges may be other states than the real ones, or have other shapes.", "The magnetic cell is twice as large as the crystal's primitive cell. That folds the bands, so the next band can be the same one, brought from another wavevector.", "The remaining notes are on the crystal's structure and ground state.", "In its magnetic order, a distortion shifts atoms by up to 0.01 Å, which is averaged out in the structure that is given."], "on_the_method": {"known_error": "We have no test on magnets or on bands as narrow as its electrons' and holes', whose masses depend strongly on the functional, and whose real carriers often hop as small polarons."}}, "run_times": {"this_property": ["r²SCAN+rVV10 single point with band energies, 8 runs (28 atoms, 48 k-points, spin-polarised): from 15 min (bands at 1 k-point) to 32 min (bands at 144 k-points) on 16 vCPUs (Intel Xeon), summing to 3.4 h.", "BoltzTraP2, band interpolation and Boltzmann transport (28 atoms, 28 bands, 278 irreducible k-points): 6 s on 4 vCPUs (Intel Xeon).", "Together these used 54 vCPU-hours."]}}